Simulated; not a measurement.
{"material": "amorphous Al₅₃Si₄₇ oxide", "family": "silicate glasses and oxynitrides", "design": {"base": "Al", "second": "Si", "second_percent": 47, "third": null, "third_percent": 0, "fourth": null, "fourth_percent": 0, "nitrogen": 0}, "nominal_atomic_percent": {"Al": 19.38, "O": 63.44, "Si": 17.18}, "method": "One cell of this glass, which learned potentials quenched from the melt and DFT then relaxed. One cell's values scatter about the glass's. Springs kept the hot anions from pairing. So fast a quench leaves more disorder than a real glass has, and the composition may really crystallise or unmix. VASP then calculated the cells in r²SCAN+rVV10 at one k-point, without spin. A cell counts as relaxed if no force is over 0.15 eV/Å. A learned potential proposes how the ions follow a strain or a field, and directions in which it slides are pinned. That can leave one cell's modulus a fifth too high. The moduli are Voigt's averages, an upper bound. Neighbours are counted within 1.32 times the cation's usual distance to its three nearest anions, and their means are over the cations. The mean bond length averages each kind of bond's median. The formation energy is from the elements' crystals and molecules, whose runs had their own cutoff and k-meshes, with no correction. The electrons' responses are plain r²SCAN's. The spectrum is of independent electrons on a finer mesh, with the empty bands raised by HSE06's shift. Tauc's line is fitted where α is 30,000 to 200,000 per cm, and no gap is given where it ends well below the cells' lowest transitions. The index is at 633 nm, from ε∞ in a finite field, with that spectrum's dispersion.", "check_against_measurements": {"summary": "Against measurements on dense films and bulk glasses of oxides and oxynitrides, this method's mean error, and its root-mean-square error in a change, were: density 1% low and 5% (45 cases); Young's modulus 18% low and 21% (29 cases); index 1% high and 3% (34 cases); dielectric constant κ 3% low and 37% (76 cases); Tauc gap 13% low and 23% (31 cases, and 1 with no value). Over amorphous materials of all sorts, they were 1% high and 2% for 50 bond lengths, and 1% high and 13% for 53 coordination numbers. No formation energy or thermal conductivity was compared.", "properties": {"density": {"bar": "met", "least_change_taken_as_resolved": "12%"}, "Young's modulus": {"bar": "missed, with an error in a change of 21% (23% among films), against a bar of 11% and 64% for predicting no change", "least_change_taken_as_resolved": "26%"}, "refractive index": {"bar": "missed, with an error in a change of 4.1% among films, against a bar of 3.5% and 19% for predicting no change", "least_change_taken_as_resolved": "7%"}, "dielectric constant κ": {"bar": "missed, with an error in a change of 37% (45% among films), against a bar of 15% and 90% for predicting no change", "least_change_taken_as_resolved": "45%"}, "Tauc gap": {"bar": "missed, with an error in a change of 23%, against a bar of 9% and 39% for predicting no change", "least_change_taken_as_resolved": "26%"}, "mean bond length": {"bar": "missed, with an error in a change of 2.7% among films, against a bar of 2% and 22% for predicting no change", "least_change_taken_as_resolved": "4%"}, "mean coordination number": {"bar": "missed, with an error in a change of 13% (15% among films), against a bar of 10% and 69% for predicting no change", "least_change_taken_as_resolved": "17%"}}}, "atoms_in_the_cell": {"Al": 20, "O": 64, "Si": 17}, "density_g_per_cm3": 2.711, "youngs_modulus_gpa": 107.722, "mean_coordination": 4.189, "mean_bond_length_angstrom": 1.722, "formation_energy_ev_per_atom": -3.068, "static_dielectric_constant": 5.683, "refractive_index": 1.579, "tauc_gap_ev": 6.398, "bulk_modulus_gpa": 70.654, "shear_modulus_gpa": 43.231, "electronic_dielectric_constant": 2.462, "hse06_gap_between_levels_at_gamma_ev": 5.631, "failures": [], "structure_from_the_learned_potential": {"cubic_cell_side_angstrom": 10.817, "positions_angstrom": {"Al": [[7.009, 0.024, 4.943], [8.793, 0.239, 2.203], [10.527, 5.046, 3.926], [10.383, 8.351, 3.726], [1.377, 4.144, 10.447], [6.943, 4.807, 4.246], [0.467, 4.043, 7.292], [10.488, 9.473, 0.817], [4.99, 6.775, 4.451], [1.888, 10.726, 4.887], [0.955, 8.28, 6.414], [1.699, 2.494, 3.688], [4.71, 3.801, 3.15], [8.327, 3.236, 8.688], [3.268, 3.039, 5.752], [2.771, 10.544, 1.562], [6.679, 2.434, 2.066], [9.948, 5.543, 9.829], [3.468, 9.87, 7.374], [0.036, 10.366, 7.623]], "O": [[0.767, 2.391, 10.632], [3.851, 6.048, 5.515], [0.715, 2.403, 7.95], [3.093, 7.492, 10.055], [1.977, 1.756, 2.07], [4.039, 0.119, 0.459], [4.901, 3.022, 1.548], [0.646, 3.804, 3.271], [6.738, 6.622, 4.964], [6.417, 0.188, 9.929], [5.635, 7.2, 9.485], [5.388, 5.402, 3.393], [3.052, 4.103, 10.722], [4.084, 0.063, 8.585], [2.281, 6.331, 1.476], [7.236, 0.869, 1.857], [9.992, 1.497, 1.818], [5.709, 4.509, 10.417], [6.838, 8.8, 0.373], [2.247, 1.687, 5.316], [9.953, 0.301, 6.401], [0.898, 8.942, 4.768], [8.608, 0.329, 4.092], [8.085, 7.298, 7.095], [9.874, 9.48, 2.492], [2.694, 8.817, 1.519], [8.178, 9.324, 8.877], [4.854, 3.043, 6.328], [0.148, 5.248, 0.541], [7.592, 3.724, 1.333], [3.714, 5.786, 8.164], [6.896, 1.299, 6.087], [6.316, 3.156, 3.643], [8.399, 4.619, 9.862], [3.264, 3.457, 3.992], [3.991, 8.267, 7.661], [8.752, 4.832, 4.201], [10.322, 8.649, 7.468], [0.422, 0.779, 4.149], [7.112, 9.213, 5.55], [0.206, 0.148, 9.207], [4.821, 7.21, 1.166], [7.309, 3.974, 5.879], [10.596, 4.805, 5.72], [0.182, 7.838, 0.638], [6.767, 2.899, 8.16], [7.253, 6.303, 0.651], [4.679, 2.185, 9.87], [9.181, 7.722, 4.767], [2.247, 4.25, 6.655], [1.009, 10.685, 0.871], [9.49, 2.545, 5.16], [9.462, 7.073, 9.338], [1.652, 9.856, 7.052], [9.275, 2.049, 9.452], [5.585, 0.004, 3.95], [1.605, 6.762, 6.775], [8.938, 10.263, 0.338], [9.331, 3.918, 7.405], [2.998, 10.536, 3.37], [0.043, 6.622, 2.984], [4.545, 8.334, 3.931], [3.588, 10.159, 5.633], [0.516, 4.778, 8.989]], "Si": [[7.196, 4.752, 0.206], [9.039, 3.987, 5.741], [4.328, 9.892, 4.172], [0.685, 6.558, 1.44], [3.256, 7.516, 0.858], [4.519, 3.459, 10.798], [6.118, 7.385, 0.213], [7.568, 9.93, 10.281], [8.944, 8.059, 8.217], [9.842, 0.998, 4.97], [4.8, 0.567, 9.93], [7.775, 7.773, 5.556], [4.138, 7.205, 8.839], [10.808, 1.738, 9.213], [0.63, 1.441, 1.239], [2.901, 5.797, 6.755], [6.381, 2.702, 6.623]]}}, "structure_relaxed_by_dft": {"cubic_cell_side_angstrom": 10.773, "positions_angstrom": {"Al": [[6.98, 0.036, 4.929], [8.756, 0.232, 2.178], [10.485, 5.019, 3.899], [10.337, 8.314, 3.705], [1.372, 4.132, 10.408], [6.907, 4.777, 4.212], [0.467, 4.047, 7.263], [10.45, 9.429, 0.796], [4.967, 6.746, 4.394], [1.87, 10.654, 4.867], [0.936, 8.226, 6.387], [1.668, 2.445, 3.681], [4.674, 3.756, 3.144], [8.289, 3.244, 8.667], [3.236, 2.993, 5.746], [2.75, 10.539, 1.548], [6.645, 2.398, 2.068], [9.919, 5.543, 9.809], [3.453, 9.815, 7.338], [0.031, 10.306, 7.594]], "O": [[0.756, 2.39, 10.576], [3.836, 6.023, 5.469], [0.701, 2.398, 7.901], [3.1, 7.441, 10.017], [1.981, 1.737, 2.047], [4.028, 0.14, 0.45], [4.882, 2.984, 1.543], [0.639, 3.77, 3.244], [6.706, 6.59, 4.918], [6.388, 0.217, 9.859], [5.654, 7.158, 9.461], [5.355, 5.358, 3.355], [3.041, 4.112, 10.696], [4.053, 0.083, 8.527], [2.298, 6.309, 1.51], [7.192, 0.835, 1.815], [9.936, 1.51, 1.806], [5.702, 4.509, 10.404], [6.816, 8.798, 0.384], [2.218, 1.643, 5.328], [9.916, 0.273, 6.357], [0.896, 8.906, 4.744], [8.562, 0.337, 4.062], [8.023, 7.252, 7.07], [9.831, 9.44, 2.471], [2.683, 8.807, 1.498], [8.128, 9.307, 8.821], [4.824, 3.021, 6.308], [0.156, 5.22, 0.559], [7.566, 3.703, 1.368], [3.736, 5.741, 8.125], [6.888, 1.294, 6.093], [6.278, 3.114, 3.645], [8.385, 4.601, 9.855], [3.233, 3.402, 3.988], [4.019, 8.229, 7.635], [8.713, 4.81, 4.169], [10.264, 8.596, 7.432], [0.422, 0.784, 4.104], [7.073, 9.18, 5.525], [0.2, 0.139, 9.172], [4.821, 7.192, 1.184], [7.269, 3.966, 5.855], [10.557, 4.804, 5.69], [0.198, 7.796, 0.625], [6.726, 2.919, 8.149], [7.255, 6.291, 0.696], [4.646, 2.205, 9.8], [9.148, 7.689, 4.759], [2.238, 4.223, 6.631], [0.996, 10.648, 0.853], [9.458, 2.538, 5.154], [9.388, 7.059, 9.329], [1.643, 9.79, 7.032], [9.217, 2.026, 9.404], [5.557, 0.041, 3.937], [1.605, 6.724, 6.767], [8.918, 10.234, 0.316], [9.289, 3.927, 7.383], [2.975, 10.502, 3.352], [0.048, 6.597, 2.984], [4.547, 8.309, 3.869], [3.57, 10.087, 5.601], [0.519, 4.777, 8.956]], "Si": [[7.188, 4.74, 0.242], [8.997, 3.985, 5.72], [4.31, 9.861, 4.138], [0.701, 6.528, 1.448], [3.257, 7.496, 0.867], [4.504, 3.458, 10.758], [6.121, 7.369, 0.236], [7.538, 9.922, 10.231], [8.884, 8.027, 8.184], [9.802, 0.995, 4.939], [4.774, 0.587, 9.871], [7.732, 7.735, 5.531], [4.159, 7.158, 8.807], [10.755, 1.73, 9.164], [0.618, 1.446, 1.225], [2.905, 5.761, 6.723], [6.353, 2.7, 6.612]]}}, "run_times": ["melt and quench on the learned potential PET-MAD-S 1.6 (with VASP's single points, to correct its pressure), 6 runs (96 to 104 atoms): 4,921 to 7,424 s each on 4 vCPUs (AMD EPYC).", "r²SCAN+rVV10 relaxation in VASP, 6 runs (96 to 104 atoms): 183 to 392 s each on 16 vCPUs (AMD EPYC, Intel Xeon).", "r²SCAN response to a field in VASP, 4 runs (101 to 104 atoms): 513 to 1,303 s each on 16 vCPUs (AMD EPYC, Intel Xeon).", "r²SCAN+rVV10 force constants in VASP, 4 runs (101 to 104 atoms): 355 to 579 s each on 16 vCPUs (AMD EPYC).", "r²SCAN+rVV10 elastic constants in VASP, 6 runs (96 to 104 atoms): 469 to 1,072 s each on 16 vCPUs (AMD EPYC, Intel Xeon).", "HSE06 levels in VASP, 4 runs (101 to 104 atoms): 97 to 164 s each on 16 vCPUs (AMD EPYC, Intel Xeon).", "r²SCAN optical spectrum in VASP, 4 runs (101 to 104 atoms): 340 to 608 s each on 16 vCPUs (AMD EPYC).", "r²SCAN response to a field in VASP (again, by damped steps, as the Born charges had missed their sum rule) (104 atoms): 1,266 s on 16 vCPUs (Intel Xeon)."]}